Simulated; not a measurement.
{"material": "amorphous SiO₂/largely crystalline HfO₂ with an oxide layer of 75% Pb and 25% Sm", "family": "dipole layers between amorphous silica and largely crystalline hafnia", "design": {"dopant": "Pb", "codopant": "Sm", "share": 25}, "added_cations_1e14_per_cm2": {"Pb": 5.44, "Sm": 1.81}, "method": "Learned potentials made this structure. NEP89 quenched the two films, and PET-MAD relaxed them, and then, with every mass set to 25 u, melted the middle of the stack at 5000 K, held it at 3200 K for 4.5 ps, cooled it to 1400 K in 9 ps and then to 100 K, and relaxed it. r²SCAN in our DFT code at 500 eV (PAW, Γ point, dipole correction) then relaxed it for up to 12 steps, towards 0.12 eV/Å. Atoms tagged 0 stayed where the potentials put them, and those tagged 2 moved as one body. The undoped stacks' and crystalline oxides' values were calculated beforehand in our DFT code, with the same PAW files. A threshold shift is the vacuum step of a blank, which is the same stack with a layer of HfO₂, less this stack's. The learned potential is poor for open 4f shells, so it melted Y in place of Sm, and only the DFT relaxation tells the two apart. There Sm is trivalent, with its 4f electrons held in the core, so their levels are left out of the gap.", "check_against_measurements": "This method missed its check: for six elements, differences between mean shifts were 0.32 V off, where 0.25 was allowed and predicting no change gives 0.44. That supports a large change's direction, and not its size. The other quantities are unchecked. No measured shift was compared for Pb. No measured shift was compared for Sm.", "limits": "There is no silicon channel, gate metal or fixed charge, and the layer was put at the interface by hand. The potentials have no explicit long-range electrostatics. PET-MAD's energies favour large dipoles more than r²SCAN's do, so it probably exaggerates differences between layers. The slab's free faces can set its gap. The melt's height is fixed by an assumed volume for each oxide, which the added thickness mostly repeats.", "note": "This is one small glass. Its step scatters from glass to glass by 0.6 to 1.2 V, depending on the layer, so only the mean of many is a prediction. A state's shares are as our DFT code divides it among the atoms, and another division would give other shares.", "caution": "Some of these results are doubtful; see the notes after them.", "zero_of_the_shifts": "The blank only adds HfO₂ to HfO₂, which should shift nothing, yet its vacuum step lies 0.26 ± 0.05 V from that of the stack with no layer, for an unknown cause. So the zero of these shifts is unsure by about that much, and those from the blank were mostly more negative than the measured ones.", "threshold_shift_of_all_cells_V": {"mean": -0.701, "standard_error": 0.072, "cells": 126, "mean_from_the_stack_with_no_layer": -0.436}, "r2SCAN": {"vacuum_step_hafnia_less_silica_eV": -0.703, "slab_gap_eV": 3.474, "highest_filled_state_shares": {"O": 0.76, "Si": 0.0, "Hf": 0.04, "Pb": 0.2, "Sm": 0.0}, "lowest_empty_state_shares": {"O": 0.35, "Si": 0.0, "Hf": 0.04, "Pb": 0.44, "Sm": 0.16}, "threshold_shift_V": -1.155, "largest_force_left_eV_per_angstrom": 0.084, "dopants": {"Pb": {"effective_coordination_number": 3.64, "oxygen_bond_angstrom": 2.33, "share_of_its_oxygens_on_Si": 0.14, "share_of_its_oxygens_on_Hf": 0.81}, "Sm": {"effective_coordination_number": 6.06, "oxygen_bond_angstrom": 2.346, "share_of_its_oxygens_on_Si": 0.08, "share_of_its_oxygens_on_Hf": 0.85}}, "Si_O_Si_bridges": 48, "oxygens_on_one_Si": 1, "O_O_bonds": 0}, "structure_from_the_learned_potentials": {"cell_angstrom": [10.5, 10.5, 30.0], "elements": "O O Si O Si O O O O O Si Si O O O O O O O Si O O Si O O O O O Si O O O O Si O Si O Si O O Si O O O Si O O O Si O Si Si Si Si Si O O O O O O O O O Si Si Si Si O Si O Si Hf O O O Hf Hf O O O O O O Hf Hf O O O O O O O O O O O O O O O Hf Hf O O Hf Hf O O Hf Hf O O O Hf O O Hf Hf Hf O Hf O O O O O Hf O O Hf Hf O Hf O O O O Hf Hf O O Hf Hf O O Pb Pb O O Pb Pb Sm Pb O O O Sm Pb O O", "tags": "00010011011110000011101100110101000001010110010010111111110011111000000011221221212122212111122122222211211112222122112211212112221121111212111211111111111111111", "positions_angstrom": [[3.497, 2.172, 6.452], [4.709, 10.22, 8.779], [0.591, 2.062, 8.814], [7.404, 2.524, 9.668], [2.102, 1.363, 6.462], [1.678, 7.81, 5.354], [0.654, 2.094, 10.416], [4.848, 6.264, 12.714], [9.574, 1.588, 8.47], [8.72, 0.298, 10.527], [7.023, 4.079, 9.933], [9.655, 5.123, 11.468], [5.886, 4.311, 11.061], [1.025, 2.388, 5.797], [9.637, 4.157, 6.545], [4.038, 8.484, 6.006], [7.383, 0.137, 8.421], [5.687, 0.768, 6.612], [4.997, 7.937, 10.761], [4.551, 5.005, 11.655], [10.476, 5.933, 10.315], [10.448, 8.305, 9.087], [4.696, 1.008, 9.854], [8.342, 4.639, 10.673], [1.365, 6.654, 7.735], [8.922, 6.267, 8.166], [8.388, 7.54, 10.424], [2.357, 7.873, 10.011], [2.509, 8.99, 6.112], [9.253, 9.042, 12.446], [2.26, 10.498, 5.587], [3.367, 1.612, 10.619], [4.19, 7.248, 8.383], [8.236, 1.189, 9.289], [9.948, 6.637, 5.819], [6.011, 10.142, 7.753], [7.526, 5.428, 6.125], [3.828, 7.198, 9.921], [5.747, 3.474, 6.527], [5.064, 9.181, 13.016], [4.978, 2.168, 7.067], [9.882, 1.196, 12.61], [10.353, 3.852, 12.204], [4.911, 2.234, 8.71], [9.001, 5.64, 6.674], [7.024, 7.604, 12.624], [5.216, 6.1, 6.487], [1.629, 1.094, 8.011], [0.395, 2.321, 11.983], [0.963, 3.523, 8.174], [5.45, 7.774, 12.305], [9.556, 6.996, 9.438], [5.658, 0.27, 12.942], [3.327, 2.214, 12.131], [8.513, 7.642, 12.037], [3.71, 5.672, 10.449], [5.85, 0.485, 14.696], [3.717, 3.787, 12.298], [6.573, 4.87, 8.58], [2.074, 9.091, 7.665], [8.169, 9.392, 15.839], [5.636, 0.594, 11.135], [9.284, 6.293, 12.574], [4.267, 1.288, 13.079], [8.794, 0.074, 12.087], [6.244, 4.941, 6.973], [4.938, 7.596, 7.015], [1.471, 7.997, 8.66], [6.199, 8.6, 7.287], [1.042, 6.544, 6.136], [1.518, 5.007, 5.852], [0.704, 3.779, 6.572], [9.678, 9.224, 20.434], [3.793, 2.807, 15.741], [6.295, 6.564, 22.831], [9.795, 4.041, 22.641], [6.221, 4.0, 20.516], [8.044, 5.448, 23.123], [8.04, 9.328, 24.576], [8.084, 10.491, 20.936], [6.295, 4.039, 22.639], [8.086, 5.222, 20.97], [2.794, 6.563, 22.832], [2.085, 7.772, 19.401], [4.544, 5.449, 23.123], [1.043, 0.201, 23.108], [8.047, 6.889, 24.643], [2.793, 5.089, 18.964], [9.794, 1.32, 22.823], [2.889, 0.008, 19.024], [8.259, 6.378, 16.997], [6.117, 2.696, 18.805], [6.287, 0.065, 19.143], [4.542, 9.329, 24.58], [4.544, 6.888, 24.646], [0.982, 5.309, 20.906], [6.291, 9.292, 22.627], [4.542, 4.075, 24.592], [9.794, 6.566, 22.821], [4.542, 1.633, 24.637], [9.794, 9.295, 22.625], [6.295, 8.038, 24.213], [5.677, 2.752, 16.757], [4.57, 10.452, 21.008], [2.794, 9.289, 22.626], [8.063, 6.543, 19.179], [9.724, 3.804, 20.519], [1.061, 2.752, 20.538], [4.553, 2.638, 20.817], [1.043, 5.449, 23.121], [9.794, 8.036, 24.208], [1.045, 4.075, 24.593], [1.044, 1.632, 24.639], [9.942, 7.705, 18.997], [2.794, 8.038, 24.214], [2.793, 1.316, 22.821], [8.038, 7.918, 20.734], [4.534, 1.215, 19.343], [9.794, 2.782, 24.221], [6.294, 2.782, 24.219], [4.521, 5.145, 21.031], [2.705, 3.885, 17.167], [8.043, 4.075, 24.595], [7.947, 2.71, 20.697], [2.792, 4.039, 22.638], [4.622, 7.997, 20.415], [1.206, 2.534, 16.948], [4.542, 0.2, 23.107], [1.039, 6.888, 24.643], [6.294, 1.316, 22.825], [8.01, 1.344, 19.195], [2.897, 3.832, 20.564], [8.044, 1.633, 24.641], [2.89, 9.172, 20.512], [1.21, 5.375, 17.079], [0.995, 10.124, 20.909], [6.725, 8.127, 18.547], [1.042, 9.328, 24.579], [1.007, 6.181, 19.034], [8.044, 0.202, 23.108], [9.578, 2.594, 18.761], [6.382, 5.437, 19.088], [6.332, 9.034, 20.494], [2.794, 2.782, 24.217], [7.048, 3.605, 15.614], [9.604, 0.0, 18.874], [3.415, 0.729, 15.337], [4.567, 6.69, 18.525], [7.381, 0.325, 12.832], [7.439, 1.294, 17.146], [6.481, 5.709, 15.678], [8.286, 1.078, 15.091], [1.02, 1.338, 18.869], [9.699, 7.99, 16.454], [9.673, 5.124, 18.946], [3.098, 2.633, 18.742], [1.813, 2.109, 12.73], [6.402, 9.823, 17.008], [9.811, 3.962, 16.817], [4.772, 0.864, 17.217], [4.777, 4.598, 17.046]]}, "structure_after_r2SCAN": {"cell_angstrom": [10.5, 10.5, 30.0], "elements": "O O Si O Si O O O O O Si Si O O O O O O O Si O O Si O O O O O Si O O O O Si O Si O Si O O Si O O O Si O O O Si O Si Si Si Si Si O O O O O O O O O Si Si Si Si O Si O Si Hf O O O Hf Hf O O O O O O Hf Hf O O O O O O O O O O O O O O O Hf Hf O O Hf Hf O O Hf Hf O O O Hf O O Hf Hf Hf O Hf O O O O O Hf O O Hf Hf O Hf O O O O Hf Hf O O Hf Hf O O Pb Pb O O Pb Pb Sm Pb O O O Sm Pb O O", "tags": "00010011011110000011101100110101000001010110010010111111110011111000000011221221212122212111122122222211211112222122112211212112221121111212111211111111111111111", "positions_angstrom": [[3.497, 2.172, 6.452], [4.709, 10.22, 8.779], [0.591, 2.062, 8.814], [7.412, 2.53, 9.664], [2.102, 1.363, 6.462], [1.678, 7.81, 5.354], [0.625, 2.095, 10.415], [4.822, 6.246, 12.693], [9.574, 1.588, 8.47], [8.682, 0.307, 10.543], [7.0, 4.074, 9.94], [9.617, 5.146, 11.469], [5.834, 4.268, 11.041], [1.025, 2.388, 5.797], [9.637, 4.157, 6.545], [4.038, 8.484, 6.006], [7.383, 0.137, 8.421], [5.687, 0.768, 6.612], [5.01, 7.902, 10.741], [4.515, 4.988, 11.641], [10.447, 5.936, 10.311], [10.448, 8.305, 9.087], [4.666, 1.01, 9.852], [8.288, 4.676, 10.696], [1.365, 6.654, 7.735], [8.922, 6.267, 8.166], [8.373, 7.563, 10.422], [2.36, 7.879, 10.007], [2.509, 8.99, 6.112], [9.204, 9.074, 12.458], [2.26, 10.498, 5.587], [3.323, 1.628, 10.589], [4.19, 7.248, 8.383], [8.236, 1.189, 9.289], [9.948, 6.637, 5.819], [6.011, 10.142, 7.753], [7.526, 5.428, 6.125], [3.822, 7.186, 9.917], [5.747, 3.474, 6.527], [4.994, 9.158, 12.986], [4.978, 2.168, 7.067], [9.803, 1.238, 12.619], [10.32, 3.869, 12.175], [4.911, 2.234, 8.71], [9.001, 5.64, 6.674], [6.997, 7.611, 12.623], [5.216, 6.1, 6.487], [1.629, 1.094, 8.011], [0.338, 2.329, 11.978], [0.963, 3.523, 8.174], [5.424, 7.759, 12.298], [9.54, 7.009, 9.442], [5.572, 0.26, 12.953], [3.269, 2.214, 12.11], [8.486, 7.668, 12.039], [3.681, 5.66, 10.43], [5.728, 0.469, 14.677], [3.661, 3.785, 12.283], [6.573, 4.87, 8.58], [2.074, 9.091, 7.665], [8.029, 9.52, 15.912], [5.577, 0.592, 11.136], [9.264, 6.322, 12.571], [4.179, 1.274, 13.059], [8.72, 0.105, 12.113], [6.244, 4.941, 6.973], [4.938, 7.596, 7.015], [1.471, 7.997, 8.66], [6.199, 8.6, 7.287], [1.042, 6.544, 6.136], [1.518, 5.007, 5.852], [0.704, 3.779, 6.572], [9.302, 9.306, 20.451], [3.48, 2.88, 15.697], [5.93, 6.643, 22.835], [9.43, 4.12, 22.645], [5.868, 4.066, 20.519], [7.68, 5.527, 23.127], [7.676, 9.406, 24.581], [7.71, 10.576, 20.948], [5.93, 4.118, 22.643], [7.736, 5.302, 20.976], [2.43, 6.642, 22.837], [1.755, 7.826, 19.417], [4.179, 5.528, 23.127], [0.678, 0.28, 23.113], [7.683, 6.968, 24.647], [2.422, 5.126, 18.974], [9.429, 1.399, 22.827], [2.593, 0.024, 18.987], [7.936, 6.508, 17.025], [5.767, 2.767, 18.806], [5.932, 0.133, 19.124], [4.177, 9.407, 24.585], [4.18, 6.967, 24.65], [0.62, 5.39, 20.92], [5.927, 9.37, 22.632], [4.178, 4.154, 24.596], [9.43, 6.645, 22.825], [4.178, 1.712, 24.642], [9.43, 9.373, 22.63], [5.93, 8.117, 24.218], [5.359, 2.852, 16.756], [4.21, 10.542, 21.005], [2.43, 9.368, 22.631], [7.718, 6.621, 19.211], [9.36, 3.874, 20.526], [0.698, 2.835, 20.529], [4.197, 2.703, 20.806], [0.678, 5.528, 23.126], [9.43, 8.115, 24.212], [0.68, 4.154, 24.598], [0.679, 1.711, 24.644], [9.61, 7.778, 19.041], [2.43, 8.116, 24.218], [2.429, 1.394, 22.826], [7.685, 7.997, 20.77], [4.188, 1.278, 19.321], [9.43, 2.861, 24.225], [5.929, 2.86, 24.223], [4.159, 5.226, 21.008], [2.361, 3.954, 17.148], [7.678, 4.153, 24.6], [7.584, 2.781, 20.711], [2.428, 4.118, 22.642], [4.272, 8.074, 20.473], [0.86, 2.621, 16.873], [4.178, 0.278, 23.111], [0.675, 6.966, 24.647], [5.929, 1.395, 22.829], [7.637, 1.424, 19.194], [2.54, 3.88, 20.572], [7.679, 1.711, 24.646], [2.542, 9.243, 20.521], [0.876, 5.453, 17.082], [0.639, 10.199, 20.888], [6.375, 8.178, 18.599], [0.678, 9.406, 24.584], [0.664, 6.243, 19.055], [7.679, 0.281, 23.112], [9.197, 2.679, 18.758], [6.055, 5.489, 19.08], [5.978, 9.119, 20.507], [2.429, 2.86, 24.221], [6.703, 3.763, 15.626], [9.182, 0.042, 18.865], [3.133, 0.803, 15.306], [4.191, 6.736, 18.622], [7.296, 0.335, 12.828], [7.098, 1.406, 17.124], [6.11, 5.842, 15.776], [8.076, 1.162, 15.149], [0.664, 1.364, 18.826], [9.477, 8.042, 16.528], [9.33, 5.196, 18.949], [2.744, 2.686, 18.719], [1.757, 2.112, 12.717], [6.09, 9.806, 16.946], [9.454, 4.069, 16.818], [4.452, 0.954, 17.169], [4.421, 4.66, 17.062]]}, "notes_on_the_results": {"known_limit": "Where our DFT code holds a lanthanide's 4f shell in the core, it uses pslibrary's PAW files with an added f projector. That projector was set by agreement with VASP, so a repeat in VASP isn't wholly independent. "}, "run_times": ["melt and quench of 2 cells with the learned potential PET-MAD, 64 runs (161 atoms): 2,015 to 6,331 s each on 4 vCPUs (AMD EPYC, Intel Xeon).", "r²SCAN relaxation in our DFT code, 127 runs (161 atoms): 126 to 974 s each on 16 vCPUs (AMD EPYC, Intel Xeon).", "HSE06 single point in our DFT code, 4 runs (161 atoms): 677 to 1,255 s each on 16 vCPUs (AMD EPYC, Intel Xeon)."]}